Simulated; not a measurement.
{"formula": "C20H22O6", "space_group": "C2", "property": "relaxed structure and formation energy", "method": {"name": "r²SCAN+rVV10", "program": "dft", "known_error": "On molecular and organic crystals with hydrogen in our tests, none with a Hubbard U, it put 14 formation energies 0.1 eV per atom below their measured enthalpies, and made volumes 5% too small, on average. Its competing phases and elements may have used any of our builds. Put on one zero, their energies agreed within 0.13 meV per atom in nine of ten, but about one magnetic run in fifty ended in another state."}, "notes": ["The hull is built from a list of measured and predicted phases of these elements, in the same method. Most of those were relaxed by a learned potential and then loosely by DFT, which in a few left the potential's cell as it was.", "The formation energy leaves out zero-point energy, which matters with so much hydrogen.", "The cohesive energy is relative to free atoms, and not to free molecules.", "An organic compound can lie far above the hull and still keep, since its bonds change only over high barriers.", "The groups are judged by their atoms' distances, and leave out bonds to metals.", "A label such as C1 counts that element's sites, in the structure's order.", "The formation energy is relative to graphite, H₂ molecules and O₂ molecules.", "Our list of phases has no other structure of this formula, so none was compared.", "In a crystal of molecules, the gap in r²SCAN+rVV10 was typically 35 to 45% narrower than by G₀W₀ in our tests."], "values": {"formation_energy_eV_per_atom": -0.253, "energy_above_hull_meV_per_atom": 214, "cohesive_energy_eV_per_atom": 4.89, "band_gap_eV": 4.28, "gap_is_direct": true, "least_direct_gap_eV": 4.28, "density_g_per_cm3": 1.48, "volume_Å3_per_atom": 8.35, "magnetic_order": "none", "covalent_groups_of_non_metals_per_formula_unit": {"C20H22O6": 1}, "dimensions_of_bonding": 0, "is_polar": true, "nearest_neighbours_Å": {"H–O": 0.98, "C–H": 1.08, "C–C": 1.39, "C–O": 1.4}, "neighbours": {"C1 and C4": "1 H at 1.09 to 1.10 Å, 1 O at 1.42 to 1.43 Å and 2 C at 1.51 to 1.54 Å", "C2": "2 H at 1.09 and 1.10 Å (109° apart), 1 O at 1.43 Å and 1 C at 1.53 Å (O–C–C 112°)", "C3": "1 H at 1.10 Å, 2 O at 1.40 and 1.43 Å and 1 C at 1.50 Å", "C5": "3 C (2 at 1.39 and 1 at 1.50 Å)", "C6, C7, C8, C9 and C10": "1 H at 1.08 to 1.09 Å and 2 C at 1.39 Å (C–C–C 120°)", "H1, H2, H4, H5, H6, H7, H8, H9, H10 and H11": "1 C at 1.08 to 1.10 Å", "H3": "1 O at 0.98 Å, facing 1 O at 2.01 Å (O–H···O 170°)", "O1 and O2": "2 C at 1.40 to 1.43 Å (108 to 112° apart)", "O3": "1 H at 0.98 Å and 1 C at 1.42 Å"}, "lowest_mixture_of_other_formulas": [{"formula": "H2O", "space_group": "R-3", "share_of_atoms": 0.375, "formation_energy_eV_per_atom": -1.067, "structure_is_from": "the Materials Project"}, {"formula": "C", "share_of_atoms": 0.365}, {"formula": "CH4", "space_group": "I-43m", "share_of_atoms": 0.26, "formation_energy_eV_per_atom": -0.258, "structure_is_from": "the Materials Project"}], "energy_above_that_mixture_meV_per_atom": 214}, "measured": ["Measured at 293 K: a = 17.472 Å, b = 4.924 Å, c = 9.956 Å and β = 94.08° (Xiao et al., Acta Crystallographica C, 2000; COD 2010898). The relaxed volume is 6.2% smaller. In the measured cell, the relaxed fractional coordinates put every atom but H within 0.13 Å of its measured place, and every H within 0.35 Å. A measured place of H is often rough, above all where it was found with X-rays, which hardly see H and put it too near the atom that it is bonded to.", "Measured: volume 8.90 Å³/atom (293 K, diffraction)."], "structure": {"cell": {"a": 17.05, "b": 4.805, "c": 9.806, "beta": 93.78}, "sites": [["C", "4c", 0.0062, 0, 0.4243], ["C", "4c", 0.058, 0.0857, 0.8116], ["C", "4c", 0.0636, 0.268, 0.2581], ["C", "4c", 0.0713, 0.9972, 0.6651], ["C", "4c", 0.1222, 0.4942, 0.2365], ["C", "4c", 0.1348, 0.5839, 0.1044], ["C", "4c", 0.1668, 0.6061, 0.3474], ["C", "4c", 0.1923, 0.7825, 0.0842], ["C", "4c", 0.2236, 0.8061, 0.3267], ["C", "4c", 0.237, 0.893, 0.1951], ["H", "4c", 0.0298, 0.9146, 0.8647], ["H", "4c", 0.0397, 0.8124, 0.4016], ["H", "4c", 0.0696, 0.601, 0.7065], ["H", "4c", 0.0847, 0.069, 0.2183], ["H", "4c", 0.1139, 0.1351, 0.8667], ["H", "4c", 0.0989, 0.5006, 0.0184], ["H", "4c", 0.1131, 0.1388, 0.6216], ["H", "4c", 0.1548, 0.5425, 0.4497], ["H", "4c", 0.2025, 0.8528, -0.0181], ["H", "4c", 0.2185, 0.5494, 0.8191], ["H", "4c", 0.2431, 0.3966, 0.5865], ["O", "4c", 0.0096, 0.3289, 0.8151], ["O", "4c", 0.052, 0.2411, 0.3971], ["O", "4c", 0.1061, 0.7291, 0.6666]], "relaxed_in": "r²SCAN+rVV10", "before_relaxation": {"source": "a measured one from the Crystallography Open Database", "space_group": "C2", "cell": {"a": 17.472, "b": 4.924, "c": 9.956, "beta": 94.08}, "sites": [["C", "4c", 0.0068, 0, 0.4259], ["C", "4c", 0.0517, 0.0656, 0.8102], ["C", "4c", 0.0656, 0.252, 0.2616], ["C", "4c", 0.0675, 0.994, 0.6661], ["C", "4c", 0.1224, 0.4742, 0.2401], ["C", "4c", 0.1329, 0.5639, 0.1099], ["C", "4c", 0.1679, 0.581, 0.3466], ["C", "4c", 0.189, 0.7561, 0.0887], ["C", "4c", 0.2233, 0.7731, 0.3241], ["C", "4c", 0.2344, 0.8589, 0.196], ["H", "4c", 0.0265, 0.9136, 0.8506], ["H", "4c", 0.0372, 0.8392, 0.4067], ["H", "4c", 0.0664, 0.6523, 0.703], ["H", "4c", 0.0869, 0.0783, 0.2339], ["H", "4c", 0.0999, 0.0977, 0.8621], ["H", "4c", 0.1025, 0.4951, 0.0374], ["H", "4c", 0.1031, 0.1285, 0.6334], ["H", "4c", 0.1611, 0.5232, 0.4339], ["H", "4c", 0.196, 0.8158, 0.0018], ["H", "4c", 0.2276, 0.4858, 0.8185], ["H", "4c", 0.2467, 0.3447, 0.6034], ["O", "4c", 0.0042, 0.3021, 0.8159], ["O", "4c", 0.0509, 0.2376, 0.3986], ["O", "4c", 0.1027, 0.7326, 0.6634]]}}, "notes_on_the_results": {"notes": ["DFT reaches this structure both by itself and after a learned potential has taken the relaxation's first steps. No distortion of lower symmetry was looked for, except any that an order of spins or orbitals brings, so the crystal may be unstable against one.", "Its volume ends 6% smaller than in the measured structure from which it began. The calculation leaves out thermal and zero-point expansion.", "The strongest bonds, judged by their lengths, form separate C₂₀H₂₂O₆ groups, and the shortest contact between those is H–O at 2.01 Å. Between atoms other than H it is O–O at 2.97 Å.", "No moments survive from a start with parallel spins.", "The band gap is direct, at the zone-boundary point k = (1, 0, 0). The valence bands are as high at a point near k = (0.92, 0.42, −0.5), to within 0.01 eV. Here k is in the reciprocal axes of the conventional cell."]}, "run_times": {"relaxation_and_ground_state": ["The learned potential PET-MAD, first guess at the structure, which DFT may not use (48 atoms): 31 s on 4 vCPUs (AMD EPYC).", "r²SCAN+rVV10 single point, 2 runs (48 atoms, 24 k-points, spin-polarised): 13 to 14 s each on 16 vCPUs (AMD EPYC).", "r²SCAN+rVV10 relaxation, 4 runs (48 atoms): from 10 s (16 k-points, 3 steps) to 24 s (24 k-points, 15 steps) on 16 vCPUs (AMD EPYC), summing to 71 s.", "r²SCAN+rVV10 single point with band energies, 2 runs (48 atoms, 24 k-points): 12 s (bands at 35 k-points) and 21 s (bands at 64 k-points) on 16 vCPUs (AMD EPYC).", "Together these used 37 vCPU-minutes."]}}